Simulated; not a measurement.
{"material": "amorphous Hf₀.₉Si₀.₁O₁.₄₅N₀.₃₆ on SiGe", "family": "amorphous insulators on silicon, germanium and other cubic channels", "design": {"channel": "SiGe", "host": "Hf", "guest": "Si", "share": 0.1, "nitrogen": 0.2}, "what": "one periodic stack of amorphous Hf₀.₉Si₀.₁O₁.₄₅N₀.₃₆ and SiGe(001), with two interfaces", "formula": "Hf38Ge44N18O73Si48", "method": "A stack is periodic, with two abrupt interfaces on SiGe(001), and has no native oxide, interlayer, hydrogen or fixed charge. The insulator has just enough extra anions to take the electrons of the faces' cut bonds. The channel is an unstrained, ordered cell of eight atoms, and not a random alloy. The insulator was melted and quenched between the faces by the learned potential PET-MAD, with every mass set to 25 u, under restraints that keep the channel whole, its back bonds free of anions, the anions apart and the film unpolarised. Then r²SCAN relaxed it for up to about eight steps at one k-point, with the channel's inner planes held, and lined up the two sides by the potentials at their atoms. The insulator's edges are medians over 6 cells of the glass alone, which PET-MAD quenched and r²SCAN relaxed. They are from PBE0 with 1/ε∞ of exact exchange, in one snapshot of PET-MAD's zero-point and 300 K vibrations. The channel's edges are HSE06's at r²SCAN's lattice, with the valence edge raised as spin–orbit coupling raises r²SCAN's. The code is our DFT code, but for the channel's lattice and spin–orbit shift and the glass's ε∞, which are VASP's.", "check_against_measurements": {"summary": "This method failed its check, against internal photoemission from one group on 12 channels and photoemission from seven groups on silicon. Between channels, a change in the insulator's conduction edge over the channel's valence edge was 0.68 eV off (root mean square), where 0.5 was allowed and predicting no change gives 0.70. A change of insulator was 0.69 eV off for electrons, against 0.64, and 0.87 for holes, against 0.92. Without silica, both were about twice as far off as predicting no change. Against internal photoemission, the conduction edges of insulators other than silica lay 0.5 eV too low on silicon, on average, and 0.5 eV too high on germanium. Barriers for holes were 0.7 eV too high on average, and Al₂O₃'s and HfO₂'s on silicon 0.9 to 2.3 eV too high. Nine of the alloy channels weren't compared, SiGe among them. The channel's gap, which the barrier for electrons subtracts, is unchecked, as are the density, the permittivity and the bonds.", "properties": {}}, "caveats": ["The potential feels no long-range field, and it sets where the ions near the interface end up, and so the interface's dipole. Melting eight pairs again in r²SCAN moved their mean barriers by up to 0.7 eV, and the standard errors leave that out.", "A stack has a gap if r²SCAN gives it over 0.3 eV at its one k-point. The others are averaged in, and the mean is unsound if they are the majority.", "By our own rule, a cell is partly crystallised if its cations' strongest Bragg peak is over half a perfect crystal's. Glassy ones have 0.15 to 0.4 of it, and some lie between.", "The hybrid's gaps of these glasses can miss those of real films by about 2 eV either way. Silica's is 9.9 eV against a measured 8.9 (Afanas'ev and Stesmans, 2000)."], "this_stack": {"electron_barrier_ev": 1.747, "hole_barrier_ev": 2.314, "r2scan_gap_at_one_k_point_ev": 0.538}, "mean_of_all_stacks": {"electron_barrier_ev": 1.6, "hole_barrier_ev": 2.46, "percent_with_a_gap": 90.0}, "partly_crystallised": false, "strongest_bragg_peak_of_the_cations": 0.274, "mean_atom_of_the_channel_faces": {"bonds_to_insulator_anions": 1.938, "bonds_to_insulator_cations": 0.062, "bonds_along_the_face": 0.0, "share_with_under_four_bonds": 0.062}, "largest_force_left_ev_angstrom": 0.169, "quench_ps": 13.8, "structure_from_learned_potential": {"lattice_angstrom": [[11.106, 0.0, 0.0], [0.0, 11.106, 0.0], [0.0, 0.0, 30.318]], "sites_fractional": [["Si", 0.975, 0.965, 0.4594], ["Ge", 0.2509, 0.2524, 0.4522], ["Si", 0.0322, 0.5005, 0.4584], ["Ge", 0.2261, 0.7177, 0.4606], ["Si", 0.5194, 0.0297, 0.4637], ["Ge", 0.7175, 0.2448, 0.4605], ["Si", 0.466, 0.4509, 0.4626], ["Ge", 0.7593, 0.7434, 0.454], ["Si", 0.1258, 0.3757, 0.407], ["Ge", 0.3843, 0.1198, 0.4118], ["Si", 0.1203, 0.8683, 0.4146], ["Ge", 0.3836, 0.615, 0.4174], ["Si", 0.6073, 0.3704, 0.411], ["Ge", 0.8747, 0.126, 0.4177], ["Si", 0.6148, 0.8781, 0.4165], ["Ge", 0.8866, 0.6069, 0.4121], ["Si", 0.999, 0.2457, 0.3675], ["Ge", 0.2461, 0.997, 0.3686], ["Si", 0.0012, 0.7461, 0.3669], ["Ge", 0.252, 0.505, 0.3658], ["Si", 0.4985, 0.2453, 0.3645], ["Ge", 0.7465, 0.9999, 0.3692], ["Si", 0.501, 0.7484, 0.3696], ["Ge", 0.7426, 0.4956, 0.3675], ["Si", 0.1223, 0.125, 0.3205], ["Ge", 0.3778, 0.375, 0.3205], ["Si", 0.1223, 0.625, 0.3205], ["Ge", 0.3778, 0.875, 0.3205], ["Si", 0.6223, 0.125, 0.3205], ["Ge", 0.8778, 0.375, 0.3205], ["Si", 0.6223, 0.625, 0.3205], ["Ge", 0.8778, 0.875, 0.3205], ["Si", 0.0027, 0.0, 0.2747], ["Ge", 0.2472, 0.25, 0.2747], ["Si", 0.0027, 0.5, 0.2747], ["Ge", 0.2472, 0.75, 0.2747], ["Si", 0.5027, 0.0, 0.2747], ["Ge", 0.7472, 0.25, 0.2747], ["Si", 0.5027, 0.5, 0.2747], ["Ge", 0.7472, 0.75, 0.2747], ["Si", 0.1223, 0.375, 0.2289], ["Ge", 0.3778, 0.125, 0.2289], ["Si", 0.1223, 0.875, 0.2289], ["Ge", 0.3778, 0.625, 0.2289], ["Si", 0.6223, 0.375, 0.2289], ["Ge", 0.8778, 0.125, 0.2289], ["Si", 0.6223, 0.875, 0.2289], ["Ge", 0.8778, 0.625, 0.2289], ["Si", 0.0027, 0.25, 0.1832], ["Ge", 0.2472, 0.0, 0.1832], ["Si", 0.0027, 0.75, 0.1832], ["Ge", 0.2472, 0.5, 0.1832], ["Si", 0.5027, 0.25, 0.1832], ["Ge", 0.7472, 0.0, 0.1832], ["Si", 0.5027, 0.75, 0.1832], ["Ge", 0.7472, 0.5, 0.1832], ["Si", 0.1223, 0.125, 0.1374], ["Ge", 0.3778, 0.375, 0.1374], ["Si", 0.1223, 0.625, 0.1374], ["Ge", 0.3778, 0.875, 0.1374], ["Si", 0.6223, 0.125, 0.1374], ["Ge", 0.8778, 0.375, 0.1374], ["Si", 0.6223, 0.625, 0.1374], ["Ge", 0.8778, 0.875, 0.1374], ["Si", 0.0066, 0.0032, 0.0895], ["Ge", 0.2459, 0.2502, 0.089], ["Si", 0.0031, 0.5064, 0.0907], ["Ge", 0.2414, 0.7538, 0.0903], ["Si", 0.5025, 0.0056, 0.0909], ["Ge", 0.7502, 0.2488, 0.0896], ["Si", 0.5055, 0.503, 0.0917], ["Ge", 0.7478, 0.748, 0.0908], ["Si", 0.1244, 0.3859, 0.0442], ["Ge", 0.3833, 0.1317, 0.0417], ["Si", 0.1217, 0.8802, 0.0408], ["Ge", 0.3875, 0.6395, 0.0492], ["Si", 0.6272, 0.3814, 0.045], ["Ge", 0.8952, 0.1382, 0.0429], ["Si", 0.6245, 0.8793, 0.0474], ["Ge", 0.8936, 0.643, 0.0437], ["Si", 0.9954, 0.2866, 0.9924], ["Ge", 0.265, 0.9932, 0.9933], ["Si", 0.9756, 0.7924, 0.9887], ["Ge", 0.2741, 0.5048, 0.0039], ["Si", 0.482, 0.2905, 0.9984], ["Ge", 0.7696, 0.9929, 0.0051], ["Si", 0.4825, 0.7809, 0.0004], ["Ge", 0.7739, 0.5006, 0.0027], ["O", 0.1484, 0.0481, 0.7877], ["O", 0.547, 0.5631, 0.6098], ["O", 0.5425, 0.4947, 0.5052], ["N", 0.7497, 0.846, 0.705], ["O", 0.6948, 0.1241, 0.7325], ["N", 0.1226, 0.6022, 0.4849], ["Hf", 0.8449, 0.7416, 0.6611], ["N", 0.753, 0.5626, 0.9484], ["N", 0.0335, 0.4692, 0.8939], ["N", 0.0119, 0.7445, 0.9368], ["Hf", 0.3512, 0.7934, 0.8346], ["O", 0.2279, 0.5833, 0.956], ["O", 0.5189, 0.8584, 0.7808], ["N", 0.3471, 0.7804, 0.6151], ["Hf", 0.6452, 0.3966, 0.8374], ["Si", 0.4334, 0.9072, 0.63], ["Hf", 0.2877, 0.0329, 0.7489], ["O", 0.2412, 0.5556, 0.6088], ["Hf", 0.333, 0.4346, 0.8101], ["O", 0.3358, 0.6255, 0.7827], ["O", 0.5324, 0.2586, 0.9475], ["O", 0.6751, 0.0825, 0.9717], ["Hf", 0.4124, 0.8486, 0.5464], ["O", 0.0361, 0.5032, 0.5711], ["N", 0.1922, 0.7348, 0.8555], ["Hf", 0.3804, 0.6151, 0.6495], ["O", 0.6987, 0.2023, 0.8259], ["Hf", 0.8538, 0.4531, 0.9083], ["O", 0.731, 0.7969, 0.8879], ["O", 0.8947, 0.1893, 0.557], ["O", 0.2364, 0.2604, 0.8278], ["O", 0.7649, 0.6998, 0.5142], ["Hf", 0.5975, 0.1881, 0.6569], ["O", 0.3323, 0.9968, 0.6063], ["O", 0.2276, 0.9867, 0.6878], ["O", 0.7201, 0.7213, 0.7983], ["O", 0.8914, 0.5685, 0.7767], ["O", 0.4131, 0.2077, 0.6393], ["O", 0.5348, 0.0608, 0.8799], ["O", 0.7802, 0.5728, 0.6665], ["O", 0.0477, 0.5233, 0.6812], ["Hf", 0.1302, 0.3115, 0.8878], ["Hf", 0.8926, 0.8649, 0.9033], ["O", 0.5381, 0.6434, 0.7046], ["O", 0.9761, 0.8825, 0.7597], ["Hf", 0.4122, 0.3779, 0.913], ["O", 0.9106, 0.1032, 0.6946], ["O", 0.9574, 0.328, 0.6166], ["Hf", 0.8902, 0.3851, 0.5508], ["Hf", 0.6435, 0.8538, 0.8301], ["O", 0.9331, 0.7308, 0.8407], ["O", 0.0074, 0.231, 0.8469], ["O", 0.7519, 0.9768, 0.5458], ["O", 0.9164, 0.1423, 0.7751], ["Hf", 0.6287, 0.645, 0.9081], ["Hf", 0.5623, 0.1971, 0.7715], ["O", 0.4302, 0.9693, 0.4998], ["O", 0.7707, 0.2908, 0.6688], ["O", 0.8735, 0.8564, 0.4702], ["O", 0.5603, 0.3717, 0.6804], ["Si", 0.8316, 0.6382, 0.8181], ["Hf", 0.6581, 0.1503, 0.9129], ["Hf", 0.3574, 0.298, 0.6947], ["Hf", 0.1466, 0.6375, 0.5527], ["Hf", 0.5394, 0.4809, 0.739], ["Hf", 0.2309, 0.1405, 0.6227], ["O", 0.5115, 0.7507, 0.8631], ["O", 0.0183, 0.7848, 0.6625], ["Hf", 0.9046, 0.1519, 0.6322], ["O", 0.0055, 0.9748, 0.5133], ["N", 0.7488, 0.3163, 0.5134], ["N", 0.2739, 0.7153, 0.6957], ["O", 0.2813, 0.4566, 0.8743], ["O", 0.2983, 0.2286, 0.9075], ["Hf", 0.5774, 0.8113, 0.7209], ["O", 0.1988, 0.2999, 0.6576], ["O", 0.5171, 0.5057, 0.8048], ["N", 0.786, 0.8131, 0.6032], ["O", 0.541, 0.7129, 0.959], ["N", 0.3826, 0.3987, 0.9804], ["Hf", 0.1273, 0.6276, 0.9052], ["Hf", 0.0379, 0.5169, 0.7459], ["Hf", 0.3751, 0.1223, 0.8582], ["O", 0.9855, 0.9591, 0.8549], ["O", 0.263, 0.8453, 0.7733], ["O", 0.6319, 0.2854, 0.5983], ["Hf", 0.8178, 0.2658, 0.7327], ["O", 0.7445, 0.3127, 0.8954], ["Si", 0.6972, 0.9393, 0.5964], ["O", 0.9701, 0.4113, 0.4935], ["O", 0.4199, 0.0958, 0.7929], ["N", 0.0606, 0.0668, 0.6093], ["O", 0.3186, 0.9557, 0.8566], ["Hf", 0.0698, 0.8411, 0.8127], ["O", 0.3779, 0.8743, 0.987], ["O", 0.8008, 0.0427, 0.8961], ["O", 0.4765, 0.9134, 0.6813], ["O", 0.1494, 0.1702, 0.4857], ["O", 0.2345, 0.2036, 0.7344], ["N", 0.5471, 0.9146, 0.5939], ["Si", 0.25, 0.7062, 0.75], ["O", 0.1728, 0.4279, 0.7773], ["Hf", 0.6982, 0.1709, 0.5494], ["N", 0.8694, 0.8971, 0.9725], ["Hf", 0.8765, 0.833, 0.5429], ["O", 0.0604, 0.249, 0.9467], ["Hf", 0.0653, 0.1313, 0.5436], ["O", 0.1104, 0.6795, 0.7639], ["N", 0.6769, 0.3659, 0.7641], ["Hf", 0.6841, 0.4494, 0.6358], ["O", 0.9806, 0.3399, 0.7442], ["O", 0.4769, 0.2994, 0.8479], ["N", 0.7673, 0.5395, 0.8551], ["O", 0.2668, 0.7581, 0.5188], ["O", 0.5456, 0.4881, 0.8932], ["Hf", 0.1859, 0.8366, 0.6564], ["Hf", 0.1, 0.2289, 0.782], ["O", 0.363, 0.4794, 0.6945], ["Hf", 0.6233, 0.598, 0.5474], ["N", 0.6145, 0.1292, 0.4876], ["Hf", 0.8444, 0.9807, 0.7395], ["O", 0.4268, 0.3398, 0.7594], ["O", 0.4786, 0.1551, 0.7131], ["O", 0.7649, 0.4984, 0.5768], ["O", 0.357, 0.3617, 0.4778], ["N", 0.7256, 0.0753, 0.6221], ["O", 0.7636, 0.9742, 0.8043], ["O", 0.5245, 0.7316, 0.5277], ["Hf", 0.1023, 0.4346, 0.6305], ["O", 0.8845, 0.3809, 0.9786], ["Hf", 0.8624, 0.1108, 0.8383], ["O", 0.2007, 0.2285, 0.569], ["O", 0.0297, 0.7608, 0.5644]]}, "structure_after_r2scan": {"lattice_angstrom": [[11.106, 0.0, 0.0], [0.0, 11.106, 0.0], [0.0, 0.0, 30.318]], "sites_fractional": [["Si", 0.9706, 0.9634, 0.4577], ["Ge", 0.2448, 0.2595, 0.4512], ["Si", 0.0285, 0.5052, 0.4568], ["Ge", 0.2249, 0.7189, 0.4608], ["Si", 0.516, 0.0267, 0.4646], ["Ge", 0.7143, 0.2431, 0.4595], ["Si", 0.4629, 0.4537, 0.4602], ["Ge", 0.7564, 0.7448, 0.4522], ["Si", 0.1226, 0.3792, 0.406], ["Ge", 0.3791, 0.1202, 0.4138], ["Si", 0.1193, 0.8675, 0.4145], ["Ge", 0.3809, 0.619, 0.417], ["Si", 0.6057, 0.3684, 0.4106], ["Ge", 0.8741, 0.1282, 0.4184], ["Si", 0.6113, 0.8776, 0.4167], ["Ge", 0.8832, 0.6101, 0.4111], ["Si", 0.998, 0.2458, 0.367], ["Ge", 0.2454, 0.9965, 0.3682], ["Si", 0.0002, 0.7462, 0.3661], ["Ge", 0.2515, 0.5054, 0.3652], ["Si", 0.4953, 0.243, 0.3646], ["Ge", 0.7466, 0.9992, 0.3693], ["Si", 0.5002, 0.7486, 0.3687], ["Ge", 0.7411, 0.4941, 0.3669], ["Si", 0.1223, 0.125, 0.3205], ["Ge", 0.3778, 0.375, 0.3205], ["Si", 0.1223, 0.625, 0.3205], ["Ge", 0.3778, 0.875, 0.3205], ["Si", 0.6223, 0.125, 0.3205], ["Ge", 0.8778, 0.375, 0.3205], ["Si", 0.6223, 0.625, 0.3205], ["Ge", 0.8778, 0.875, 0.3205], ["Si", 0.0027, 0.0, 0.2747], ["Ge", 0.2472, 0.25, 0.2747], ["Si", 0.0027, 0.5, 0.2747], ["Ge", 0.2472, 0.75, 0.2747], ["Si", 0.5027, 0.0, 0.2747], ["Ge", 0.7472, 0.25, 0.2747], ["Si", 0.5027, 0.5, 0.2747], ["Ge", 0.7472, 0.75, 0.2747], ["Si", 0.1223, 0.375, 0.2289], ["Ge", 0.3778, 0.125, 0.2289], ["Si", 0.1223, 0.875, 0.2289], ["Ge", 0.3778, 0.625, 0.2289], ["Si", 0.6223, 0.375, 0.2289], ["Ge", 0.8778, 0.125, 0.2289], ["Si", 0.6223, 0.875, 0.2289], ["Ge", 0.8778, 0.625, 0.2289], ["Si", 0.0027, 0.25, 0.1832], ["Ge", 0.2472, 0.0, 0.1832], ["Si", 0.0027, 0.75, 0.1832], ["Ge", 0.2472, 0.5, 0.1832], ["Si", 0.5027, 0.25, 0.1832], ["Ge", 0.7472, 0.0, 0.1832], ["Si", 0.5027, 0.75, 0.1832], ["Ge", 0.7472, 0.5, 0.1832], ["Si", 0.1223, 0.125, 0.1374], ["Ge", 0.3778, 0.375, 0.1374], ["Si", 0.1223, 0.625, 0.1374], ["Ge", 0.3778, 0.875, 0.1374], ["Si", 0.6223, 0.125, 0.1374], ["Ge", 0.8778, 0.375, 0.1374], ["Si", 0.6223, 0.625, 0.1374], ["Ge", 0.8778, 0.875, 0.1374], ["Si", 0.0029, 0.0041, 0.0897], ["Ge", 0.2445, 0.2511, 0.0901], ["Si", 0.0044, 0.5043, 0.0907], ["Ge", 0.2445, 0.7501, 0.0911], ["Si", 0.5051, 0.0007, 0.0915], ["Ge", 0.7511, 0.2473, 0.0898], ["Si", 0.5062, 0.5007, 0.092], ["Ge", 0.7472, 0.7486, 0.0912], ["Si", 0.1228, 0.382, 0.0435], ["Ge", 0.3895, 0.1373, 0.0446], ["Si", 0.1082, 0.8667, 0.0423], ["Ge", 0.3859, 0.6324, 0.0486], ["Si", 0.6269, 0.3771, 0.0448], ["Ge", 0.8887, 0.134, 0.041], ["Si", 0.6249, 0.8769, 0.0459], ["Ge", 0.8885, 0.6372, 0.044], ["Si", 0.991, 0.2835, 0.9931], ["Ge", 0.2785, 0.9707, 0.0144], ["Si", 0.9655, 0.7792, 0.988], ["Ge", 0.2749, 0.4946, 0.004], ["Si", 0.4858, 0.2848, 0.9976], ["Ge", 0.7643, 0.9899, 0.0018], ["Si", 0.483, 0.7733, 0.0017], ["Ge", 0.7702, 0.4963, 0.0021], ["O", 0.1446, 0.0468, 0.7938], ["O", 0.5463, 0.5591, 0.6094], ["O", 0.5367, 0.4993, 0.5034], ["N", 0.7556, 0.8353, 0.7064], ["O", 0.697, 0.1062, 0.7369], ["N", 0.1224, 0.6025, 0.4838], ["Hf", 0.8431, 0.7393, 0.6594], ["N", 0.7477, 0.5589, 0.9481], ["N", 0.0306, 0.4584, 0.8943], ["N", 0.0041, 0.7297, 0.9367], ["Hf", 0.3463, 0.7823, 0.8359], ["O", 0.2297, 0.5743, 0.9561], ["O", 0.5098, 0.8594, 0.7864], ["N", 0.355, 0.7746, 0.6144], ["Hf", 0.6422, 0.3825, 0.8388], ["Si", 0.4374, 0.8935, 0.6377], ["Hf", 0.271, 0.0177, 0.753], ["O", 0.2354, 0.5563, 0.6093], ["Hf", 0.3178, 0.4298, 0.8087], ["O", 0.3297, 0.6105, 0.7809], ["O", 0.5278, 0.2415, 0.9477], ["O", 0.6727, 0.0729, 0.9654], ["Hf", 0.4171, 0.8434, 0.5488], ["O", 0.0383, 0.498, 0.5695], ["N", 0.1872, 0.7183, 0.8557], ["Hf", 0.3751, 0.6097, 0.6498], ["O", 0.7049, 0.189, 0.8299], ["Hf", 0.8486, 0.45, 0.9078], ["O", 0.7225, 0.7866, 0.8877], ["O", 0.8954, 0.19, 0.5557], ["O", 0.2401, 0.2538, 0.8265], ["O", 0.7638, 0.6937, 0.5116], ["Hf", 0.5925, 0.1889, 0.6528], ["O", 0.3173, 0.9832, 0.6362], ["O", 0.1803, 0.9557, 0.7029], ["O", 0.6975, 0.7217, 0.7971], ["O", 0.8706, 0.5695, 0.7739], ["O", 0.41, 0.21, 0.6367], ["O", 0.5424, 0.0245, 0.8709], ["O", 0.7811, 0.5713, 0.665], ["O", 0.0395, 0.5217, 0.683], ["Hf", 0.1263, 0.301, 0.8887], ["Hf", 0.8843, 0.8527, 0.9029], ["O", 0.5434, 0.6271, 0.7106], ["O", 0.9798, 0.8751, 0.761], ["Hf", 0.4096, 0.3629, 0.9128], ["O", 0.9045, 0.0994, 0.6939], ["O", 0.9519, 0.3319, 0.6166], ["Hf", 0.8879, 0.3847, 0.5493], ["Hf", 0.626, 0.8731, 0.8378], ["O", 0.9173, 0.7228, 0.8392], ["O", 0.0079, 0.2218, 0.847], ["O", 0.7418, 0.9746, 0.5448], ["O", 0.9187, 0.1328, 0.7751], ["Hf", 0.6189, 0.6365, 0.9075], ["Hf", 0.5605, 0.1807, 0.7701], ["O", 0.4301, 0.966, 0.5017], ["O", 0.7657, 0.2859, 0.6692], ["O", 0.8654, 0.8608, 0.4692], ["O", 0.5585, 0.3701, 0.6798], ["Si", 0.8092, 0.6377, 0.8159], ["Hf", 0.6502, 0.1424, 0.9061], ["Hf", 0.3505, 0.2896, 0.6942], ["Hf", 0.1425, 0.6366, 0.5516], ["Hf", 0.5333, 0.4647, 0.7411], ["Hf", 0.2338, 0.1386, 0.6198], ["O", 0.5037, 0.7424, 0.8651], ["O", 0.0162, 0.7795, 0.6563], ["Hf", 0.9036, 0.1542, 0.6317], ["O", 0.0058, 0.9715, 0.5114], ["N", 0.7448, 0.317, 0.5124], ["N", 0.2685, 0.7057, 0.6955], ["O", 0.2779, 0.4421, 0.8744], ["O", 0.2918, 0.2125, 0.9069], ["Hf", 0.5939, 0.7868, 0.7326], ["O", 0.1957, 0.2992, 0.6515], ["O", 0.5062, 0.4819, 0.8079], ["N", 0.7751, 0.8127, 0.6023], ["O", 0.5342, 0.7057, 0.9592], ["N", 0.3818, 0.3869, 0.9803], ["Hf", 0.1245, 0.6149, 0.9067], ["Hf", 0.0202, 0.5118, 0.747], ["Hf", 0.3688, 0.1111, 0.8567], ["O", 0.9855, 0.9451, 0.8573], ["O", 0.2568, 0.8309, 0.7758], ["O", 0.6295, 0.2877, 0.5964], ["Hf", 0.8142, 0.2507, 0.7322], ["O", 0.7416, 0.3077, 0.8976], ["Si", 0.69, 0.942, 0.5965], ["O", 0.9595, 0.422, 0.4917], ["O", 0.412, 0.092, 0.7919], ["N", 0.0598, 0.0735, 0.6089], ["O", 0.3125, 0.945, 0.8575], ["Hf", 0.0615, 0.8219, 0.8147], ["O", 0.377, 0.8704, 0.9872], ["O", 0.7925, 0.0276, 0.8938], ["O", 0.4899, 0.8751, 0.6871], ["O", 0.1286, 0.1925, 0.4838], ["O", 0.2252, 0.1905, 0.7318], ["N", 0.5357, 0.9347, 0.5978], ["Si", 0.2433, 0.696, 0.7497], ["O", 0.1566, 0.4202, 0.7785], ["Hf", 0.6963, 0.1699, 0.5481], ["N", 0.8655, 0.8876, 0.9719], ["Hf", 0.8654, 0.8294, 0.5417], ["O", 0.0561, 0.241, 0.9478], ["Hf", 0.0649, 0.1228, 0.541], ["O", 0.1044, 0.6673, 0.7643], ["N", 0.6672, 0.3458, 0.7655], ["Hf", 0.6821, 0.4492, 0.6361], ["O", 0.9701, 0.3342, 0.745], ["O", 0.4951, 0.2636, 0.859], ["N", 0.7574, 0.5325, 0.854], ["O", 0.2695, 0.7557, 0.5194], ["O", 0.539, 0.477, 0.894], ["Hf", 0.1841, 0.8356, 0.6581], ["Hf", 0.096, 0.2247, 0.7818], ["O", 0.3559, 0.4693, 0.6929], ["Hf", 0.6235, 0.5908, 0.5472], ["N", 0.6121, 0.1282, 0.4867], ["Hf", 0.847, 0.9699, 0.74], ["O", 0.4131, 0.3291, 0.7594], ["O", 0.4852, 0.1552, 0.71], ["O", 0.7652, 0.4978, 0.5765], ["O", 0.3522, 0.3679, 0.476], ["N", 0.7274, 0.078, 0.6203], ["O", 0.7648, 0.9598, 0.8045], ["O", 0.5369, 0.7366, 0.5313], ["Hf", 0.0955, 0.439, 0.6314], ["O", 0.8826, 0.3791, 0.9785], ["Hf", 0.8676, 0.0943, 0.838], ["O", 0.2337, 0.172, 0.559], ["O", 0.019, 0.7552, 0.5604]]}, "definitions": "The barrier for holes is the channel's valence edge less the insulator's, and that for electrons is the insulator's conduction edge less the channel's. By our own rule, the glass's valence edge passes over one filled level for every 20 anions, which in oxides usually puts it 0.2 to 0.7 eV under the highest, and with nitrogen can put it further. Its conduction edge passes over up to as many empty levels that are spread over fewer than ten atoms.", "run_times": ["r²SCAN and HSE06 on the channel's crystal in our DFT code (8 atoms): 40 s on 16 vCPUs (AMD EPYC).", "melt, quench and vibrations of the glass with PET-MAD, 6 runs (107 atoms): 871 to 2,624 s each on 4 vCPUs (AMD EPYC, Intel Xeon).", "r²SCAN relaxation of the glass in our DFT code, 6 runs (107 atoms): 244 to 1,054 s each on 16 vCPUs (AMD EPYC, Intel Xeon).", "levels of the glass in our DFT code, once with HSE06 and twice with dielectric-dependent PBE0, 6 runs (107 atoms): 476 to 722 s each on 16 vCPUs (AMD EPYC, Intel Xeon).", "melt and quench of the insulator on the channel with PET-MAD, 10 runs (221 atoms): 523 to 1,622 s each on 16 vCPUs (AMD EPYC, Intel Xeon).", "r²SCAN relaxation of the stack in our DFT code, 10 runs (221 atoms): 189 to 489 s each on 16 vCPUs (AMD EPYC)."]}